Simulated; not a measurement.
{"formula": "MnPd7Te2", "space_group": "I4/mmm", "property": "electric field gradients and quadrupole couplings", "method": {"name": "r²SCAN", "program": "our DFT code", "known_error": "In our tests on 74 crystals, none a known magnet or with a U, 83 quadrupole couplings lay typically 10% from the measured ones, but small ones can be far off, and in four salts with nearly degenerate d orbitals Fe's Mössbauer splittings were mostly 1.6 to 3 times too large."}, "notes": ["The gradients are for atoms at rest. Vzz is the tensor's principal value of largest size. A coupling is the size of eQVzz/h, for the isotope's tabulated quadrupole moment Q (Stone, IAEA, INDC(NDS)-0833, 2021). A site's number counts its element's sites in the structure's order.", "Spin–orbit coupling is left out, which can move the gradients at and beside Te. In our tests it moved some heavy elements' by next to nothing, and Bi's in Bi₂Se₃ by over half.", "The gradients are those of the magnetic state, whose order, uneven filling of the orbitals or slight distortion can give a site a gradient or an asymmetry that the structure's symmetry forbids. Where it makes a site's atoms differ, the largest is given. An NQR line leaves out the hyperfine field of that order, which would split it.", "The remaining notes are on the crystal's structure and ground state.", "r²SCAN can give a metal moments that are too large, or that the real one lacks, and can choose the wrong order."], "caution": "Some of these results are doubtful; see the notes after them.", "values": {"sites": {"Mn": {"Vzz_1e21_V_per_m2": 0.14, "asymmetry": 0.0, "Vzz_axis": "along c", "isotope": "55Mn", "quadrupole_coupling_size_MHz": 1.1, "highest_NQR_line_MHz": 0.331}, "Pd1": {"Vzz_1e21_V_per_m2": -1.43, "asymmetry": 0.0, "isotope": "105Pd", "quadrupole_coupling_size_MHz": 22.8, "highest_NQR_line_MHz": 6.84}, "Pd2": {"Vzz_1e21_V_per_m2": 2.77, "asymmetry": 0.0, "isotope": "105Pd", "quadrupole_coupling_size_MHz": 44.1, "highest_NQR_line_MHz": 13.2}, "Pd3": {"Vzz_1e21_V_per_m2": 3.54, "asymmetry": 0.64, "isotope": "105Pd", "quadrupole_coupling_size_MHz": 56.5, "highest_NQR_line_MHz": 15.9}, "Te": {"Vzz_1e21_V_per_m2": -3.94, "asymmetry": 0.0}}}, "structure": {"cell": {"a": 3.998, "c": 22.26}, "sites": [["Mn", "2a", 0, 0, 0], ["Pd", "2b", 0, 0, 0.5], ["Pd", "4d", 0, 0.5, 0.25], ["Pd", "8g", 0, 0.5, 0.0857], ["Te", "4e", 0, 0, 0.3345]], "relaxed_in": "r²SCAN", "starting_structure": "a calculated one from the Alexandria database"}, "ground_state": {"method": "r²SCAN", "program": "our DFT code", "energy_above_hull_meV_per_atom": 43, "magnetic_order": "ferromagnetic", "kind_of_order_is_decided_in_this_method": false}, "notes_on_the_results": {"notes": ["At Mn, a coarser mesh of k-points changes the gradient by 7%.", "By Löwdin's projections, Mn's d orbitals hold 5.40 electrons, and dxy + dx²−y² − (dxz + dyz)/2 − dz² is −0.01, with z along the axis of Vzz. These counts move charge from anions to cations, so they compare only between sites with like neighbours, and to about 0.03 electron. A positive imbalance makes Vzz more positive, but uneven p orbitals, which aren't counted, often outweigh it.", "The gradient at Pd1, Pd2 and Pd3 is what is left of large parts that cancel. In our repeats of gradients over 0.3 × 10²¹ V/m² that passed our other checks, our DFT code's and VASP's sizes differed by over a quarter at 3 of 36 sites of Pd and 12 of 55 of Pt.", "At Pd1, Pd2, Pd3 and Te, a coarser mesh of k-points may change the gradient by up to a quarter, or by 0.04 × 10²¹ V/m² where it is small.", "The remaining notes are on the crystal's structure and ground state.", "The magnetic order is undecided, since the lowest states are too close to rank with confidence.", "A non-collinear magnetic order, of which none was calculated, is likely to be lower."]}, "run_times": {"this_property": ["Our DFT code, r²SCAN single point with electric field gradients, 2 runs (10 atoms, spin-polarised): 42 s (1,024 k-points) and 54 s (2,304 k-points) on 16 vCPUs (AMD EPYC).", "Our DFT code, r²SCAN single point (10 atoms, 1,152 k-points, spin-polarised): 77 s on 16 vCPUs (AMD EPYC).", "Together these used 46 vCPU-minutes."]}}